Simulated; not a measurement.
{"formula": "RbTlGeOSe2", "space_group": "C2/m", "property": "band gap", "method": {"name": "HSE06, without phonons or spin–orbit coupling, but for the values that name the coupling", "program": "dft", "known_error": "In our tests on 150 semiconductors to which it gave 1 to 4 eV, HSE06 missed the measured gap by 0.3 eV on average, and was up to about 1 eV too narrow in ionic ones."}, "notes": ["HSE06's band edges were sought on its k-mesh, at points where the ground state's bands lie at or near their edges, and where its own levels pointed to a narrower gap. So a place that symmetry doesn't fix is usually taken from those bands, and is only rough.", "The change that spin–orbit coupling makes to the gap is from HSE06 made self-consistent with it.", "In our tests on 16 gaps under 4 eV, HSE06 with the coupling was 0.2 eV narrower than measured on average, and it can be 1 eV narrower in an ionic crystal.", "Coordinates of k are in the reciprocal axes of the conventional cell."], "values": {"band_gap_eV": 2.71, "gap_type": "indirect", "valence_top_at": "zone-boundary point k = (0.5, 0.5, −0.5)", "conduction_bottom_at": "near k = (0, 0.67, 0)", "least_direct_gap_eV": 2.75, "least_direct_gap_at": "near k = (0.02, 0.54, 0)", "band_gap_with_spin_orbit_eV": 2.59, "gap_type_with_spin_orbit": "indirect, but nearly direct", "least_direct_gap_with_spin_orbit_eV": 2.62}, "structure": {"cell": {"a": 13.086, "b": 6.61, "c": 9.914, "beta": 129.23}, "sites": [["Rb", "4i", 0.2147, 0, 0.1137], ["Tl", "4i", 0.1061, 0, 0.3816], ["Ge", "4i", 0.4021, 0, 0.8295], ["O", "4g", 0, 0.3075, 0], ["Se", "4i", 0.1904, 0, 0.7376], ["Se", "4i", 0.426, 0, 0.6199]], "relaxed_in": "r²SCAN+rVV10", "starting_structure": "a calculated one from the Open Quantum Materials Database"}, "ground_state": {"method": "r²SCAN+rVV10", "program": "dft", "energy_above_hull_meV_per_atom": 29, "band_gap_eV": 2.23, "band_gap_with_spin_orbit_eV": 2.14, "magnetic_order": "none"}, "notes_on_the_results": {"notes": ["The remaining notes are on the crystal's structure and ground state.", "The crystal's relaxation began in space group P-1 with 12 atoms in the primitive cell, and ended within 0.03 Å of the higher symmetry of space group C2/m."]}, "run_times": {"this_property": ["HSE06 single point with band energies, 2 runs (12 atoms): 14 s (12 k-points, bands at 4 k-points) and 33 s (40 k-points, bands at 8 k-points) on 16 vCPUs (AMD EPYC).", "HSE06+SOC single point with band energies (12 atoms, 12 k-points, bands at 4 k-points): 2.7 min on 16 vCPUs (Intel Xeon).", "Together these used 56 vCPU-minutes."]}}